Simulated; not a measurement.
{"formula": "AgC4NH3I", "space_group": "P-1", "property": "one free layer's structure and bands, and the energy to peel it off the crystal", "method": {"name": "r²SCAN+rVV10, with HSE06 for the gap that is marked so", "program": "dft", "known_error": "In our tests its exfoliation energies lay within the wide scatter of measurements for three crystals and 35% under the one measurement for a fourth, the gaps of 11 monolayers were on average a fifth narrower than tunnelling spectra give on a substrate (which itself narrows them), and the ionisation energies of three dichalcogenides were within 0.15 eV of the usual values on a substrate, so that with the narrow gaps their affinities came out 0.4 to 0.6 eV too large, while wide-gap BN's ionisation energy was 1.5 eV too small. Those tests were all without HSE06."}, "notes": ["Energies are for each Å² that the layer has in the crystal.", "Here k is in the reciprocal vectors of the layer's cell.", "The layer's other figures leave out spin–orbit coupling.", "The shortest contact between the crystal's layers is H–H.", "The layer was relaxed with about 14 Å of vacuum between its images, keeping its symmetry, and wasn't tested for distortions or unstable vibrations.", "The space group and the ground state are the bulk crystal's, as are the sizes of the errors in the later notes, though their warnings about the method hold for the layer too.", "The remaining notes are on the crystal's structure and ground state.", "r²SCAN+rVV10 puts Cu's and Ag's filled d levels too high, so such a compound's gap is typically 0.6 to 1.1 eV too narrow, and can close.", "With spin–orbit coupling a gap in r²SCAN+rVV10 is usually too narrow, so it needn't be nearer the real one than the gap without."], "caution": "Some of these results are doubtful; see the notes after them.", "structure": {"free_layer": {"layer_group_in_its_standard_setting": "p-1", "cell": {"a": 4.491, "b": 9.089, "gamma": 93.26}, "columns": ["element", "x", "y", "height_Å"], "atoms": [["Ag", 0.2321, 0.923, -0.602], ["Ag", 0.7679, 0.077, 0.602], ["C", 0.3604, 0.4477, -1.786], ["C", 0.3399, 0.6012, -1.696], ["C", 0.1944, 0.3578, -0.936], ["C", 0.0036, 0.4219, -0.011], ["C", 0.9964, 0.5781, 0.011], ["C", 0.8056, 0.6422, 0.936], ["C", 0.6601, 0.3988, 1.696], ["C", 0.6396, 0.5523, 1.786], ["N", 0.1673, 0.6652, -0.83], ["N", 0.8327, 0.3348, 0.83], ["H", 0.5093, 0.4019, -2.508], ["H", 0.4737, 0.6748, -2.343], ["H", 0.2072, 0.239, -0.956], ["H", 0.7928, 0.761, 0.956], ["H", 0.5263, 0.3252, 2.343], ["H", 0.4907, 0.5981, 2.508], ["I", 0.7312, 0.0126, -2.203], ["I", 0.2688, 0.9874, 2.203]], "relaxed_in": "r²SCAN+rVV10"}, "bulk_crystal": {"cell": {"a": 4.575, "b": 7.51, "c": 9.353, "alpha": 65.8, "beta": 75.42, "gamma": 78.36}, "sites": [["Ag", "2i", 0.2134, 0.333, 0.0481], ["C", "2i", 0.0077, 0.9244, 0.5763], ["C", "2i", 0.2577, 0.7776, 0.5905], ["C", "2i", 0.4413, 0.9403, 0.3106], ["C", "2i", 0.4732, 0.7851, 0.4571], ["N", "2i", 0.2117, 0.0808, 0.2935], ["H", "2i", 0.2758, 0.6625, 0.7065], ["H", "2i", 0.3308, 0.3245, 0.5376], ["H", "2i", 0.3869, 0.0498, 0.7956], ["I", "2i", 0.185, 0.6751, 0.134]], "relaxed_in": "r²SCAN+rVV10", "starting_structure": "a calculated one from the Open Quantum Materials Database"}}, "values": {"exfoliation_energy_meV_per_Å2": null, "exfoliation_energy_without_relaxing_the_layer_meV_per_Å2": 15.4, "layer_band_gap_eV": null, "layer_spacing_in_the_crystal_Å": 6.66, "shortest_contact_between_layers_Å": 3.07}, "ground_state": {"method": "r²SCAN+rVV10", "program": "dft", "energy_above_hull_meV_per_atom": 202, "magnetic_order": "none"}, "notes_on_the_results": {"notes": ["As the free layer relaxes it breaks or forms bonds (Ag–Ag goes from 3.69 to 2.97 Å), so it's no longer the crystal's layer. The state of the free layer is in doubt, since its cell was still changing at our limit on its steps. So the relaxed layer's figures are unreliable, and none is given as a value. Its structure is given as its runs left it.", "Where the edges lie is less sure than the gap, since other valleys may come close.", "In HSE06, by the DFT code, at the same positions and without spin–orbit coupling, the layer's gap is 2.42 eV, direct or nearly so. The crystal's gap in HSE06 is 2.58 eV.", "In the DFT code's r²SCAN+rVV10, the layer's gap is 1.54 eV with spin–orbit coupling and 1.62 eV without."]}, "run_times": {"this_property": ["r²SCAN+rVV10 single point, 9 runs (20 atoms): from 7 s to 9 s (both of those: 60 k-points) on 16 vCPUs (AMD EPYC), summing to 71 s.", "r²SCAN+rVV10 single point (20 atoms, 10 k-points, cell with vacuum): 15 s on 4 vCPUs (AMD EPYC).", "r²SCAN+rVV10 relaxation in a fixed cell, 14 runs (20 atoms): from 9 s (15 k-points, cell with vacuum, 5 steps) to 19 s (15 k-points, cell with vacuum, 6 steps) on 16 vCPUs (AMD EPYC), summing to 3.4 min.", "r²SCAN+rVV10 single point with band energies, 4 runs (20 atoms, cell with vacuum): from 11 s (15 k-points, bands at 31 k-points) to 23 s (12 k-points, bands at 84 k-points) on 16 vCPUs (AMD EPYC), summing to 69 s.", "HSE06 single point with band energies (20 atoms, 15 k-points, bands at 1 k-point, cell with vacuum): 29 s on 32 vCPUs (AMD EPYC).", "HSE06 single point with band energies (20 atoms, 45 k-points, bands at 3 k-points): 30 s on 16 vCPUs (AMD EPYC).", "r²SCAN+rVV10+SOC single point with band energies (20 atoms, 10 k-points, bands at 13 k-points, cell with vacuum): 39 s on 16 vCPUs (AMD EPYC).", "Together these used 2.1 vCPU-hours."]}}